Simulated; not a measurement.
{"material": "amorphous SiO₂/largely crystalline HfO₂ with an oxide layer of 75% Ge and 25% Ce", "family": "dipole layers between amorphous silica and largely crystalline hafnia", "design": {"dopant": "Ge", "codopant": "Ce", "share": 25}, "added_cations_1e14_per_cm2": {"Ce": 1.81, "Ge": 5.44}, "method": "Learned potentials made this structure. NEP89 quenched the two films, and PET-MAD relaxed them, and then, with every mass set to 25 u, melted the middle of the stack at 5000 K, held it at 3200 K for 4.5 ps, cooled it to 1400 K in 9 ps and then to 100 K, and relaxed it. r²SCAN at 500 eV (PAW, Γ point, dipole correction) then relaxed it for up to 12 steps, towards 0.12 eV/Å. Atoms tagged 0 stayed where the potentials put them, and those tagged 2 moved as one body. The undoped stacks' and crystalline oxides' values were calculated beforehand in the DFT code, with the same PAW files. A threshold shift is the vacuum step of a blank, which is the same stack with a layer of HfO₂, less this stack's.", "check_against_measurements": "This method missed its check: for six elements, differences between mean shifts were 0.32 V off, where 0.25 was allowed and predicting no change gives 0.44. That supports a large change's direction, and not its size. The other quantities are unchecked. No measured shift was compared for Ce. No measured shift was compared for Ge.", "limits": "There is no silicon channel, gate metal or fixed charge, and the layer was put at the interface by hand. The potentials have no explicit long-range electrostatics. PET-MAD's energies favour large dipoles more than r²SCAN's do, so it probably exaggerates differences between layers. The slab's free faces can set its gap. The melt's height is fixed by an assumed volume for each oxide, which the added thickness mostly repeats.", "note": "This is one small glass. Its step scatters from glass to glass by 0.6 to 1.2 V, depending on the layer, so only the mean of many is a prediction. A state's shares are as the DFT code divides it among the atoms, and another division would give other shares.", "zero_of_the_shifts": "The blank only adds HfO₂ to HfO₂, which should shift nothing, yet its vacuum step lies 0.26 ± 0.05 V from that of the stack with no layer, for an unknown cause. So the zero of these shifts is unsure by about that much, and those from the blank were mostly more negative than the measured ones.", "threshold_shift_of_all_cells_V": {"mean": -0.281, "standard_error": 0.07, "cells": 121, "mean_from_the_stack_with_no_layer": -0.006}, "r2SCAN": {"vacuum_step_hafnia_less_silica_eV": -1.788, "slab_gap_eV": 1.378, "highest_filled_state_shares": {"O": 0.95, "Si": 0.0, "Hf": 0.05, "Ge": 0.0, "Ce": 0.0}, "lowest_empty_state_shares": {"O": 0.05, "Si": 0.0, "Hf": 0.0, "Ge": 0.0, "Ce": 0.94}, "threshold_shift_V": -0.157, "largest_force_left_eV_per_angstrom": 0.066, "dopants": {"Ce": {"effective_coordination_number": 6.3, "oxygen_bond_angstrom": 2.321, "share_of_its_oxygens_on_Si": 0.07, "share_of_its_oxygens_on_Hf": 0.93}, "Ge": {"effective_coordination_number": 4.24, "oxygen_bond_angstrom": 1.775, "share_of_its_oxygens_on_Si": 0.23, "share_of_its_oxygens_on_Hf": 0.81}}, "Si_O_Si_bridges": 43, "oxygens_on_one_Si": 10, "O_O_bonds": 0}, "structure_from_the_learned_potentials": {"cell_angstrom": [10.5, 10.5, 29.0], "elements": "O O O O O Si Si O Si Si Si Si O O O O O O Si O O O Si O Si Si O Si Si O O O O O O Si O O O O Si O O O O Si Si Si O O O Si Si Si O O O O O O O Si O O O Si O O Si Si O O Hf Hf O Hf Hf O Hf O O O O O Hf O O O O Hf O O Hf Hf Hf Hf Hf O Hf O O Hf Hf O O O O O O O O Hf O O Hf O Hf O O O O O Hf O O Hf O O O O O Hf O O O O Hf O Hf O O O Hf O O O Ge O Ge O O O O Ge O O O Ce O O O O Ce Ge O Ge Ge O", "tags": "111000101010110100111100010011000101110011101011010100111101110001110000212121122211121111122121111122212111222222222221211111122122211121121222111111111111111111111111", "positions_angstrom": [[7.302, 0.726, 9.635], [1.369, 7.858, 9.705], [0.027, 8.624, 12.54], [3.056, 2.138, 5.273], [9.836, 2.84, 7.566], [6.588, 8.017, 8.522], [0.594, 7.131, 12.447], [6.633, 6.939, 7.318], [2.876, 8.268, 9.327], [5.746, 5.693, 6.83], [7.564, 3.792, 12.078], [9.728, 3.36, 6.011], [9.215, 9.714, 10.518], [0.8, 3.383, 14.164], [7.892, 8.933, 8.368], [2.593, 0.372, 11.011], [4.562, 0.267, 6.44], [6.863, 2.815, 7.506], [6.101, 6.279, 11.229], [1.805, 2.727, 11.794], [7.015, 2.297, 11.778], [6.468, 7.294, 9.994], [1.737, 2.535, 6.106], [1.404, 1.349, 7.183], [3.181, 6.99, 6.686], [0.96, 6.274, 9.898], [0.522, 5.616, 8.515], [4.098, 9.515, 7.307], [9.739, 9.926, 12.037], [9.602, 9.24, 17.873], [2.936, 9.624, 8.458], [5.341, 8.984, 8.196], [10.031, 4.957, 6.136], [0.225, 0.696, 12.065], [1.696, 6.51, 6.285], [1.322, 1.366, 11.096], [3.83, 8.612, 10.596], [7.254, 4.302, 13.637], [3.284, 7.019, 8.32], [5.412, 4.876, 8.192], [3.872, 9.996, 11.461], [0.643, 1.656, 9.655], [6.916, 4.872, 11.046], [1.871, 3.975, 6.875], [3.322, 2.418, 13.951], [6.883, 3.196, 5.911], [3.009, 5.803, 11.767], [2.163, 3.321, 13.252], [3.531, 8.483, 6.184], [2.89, 4.73, 12.963], [0.426, 2.668, 5.151], [3.364, 9.585, 14.549], [5.512, 3.273, 8.306], [0.095, 1.511, 8.138], [10.404, 6.406, 11.118], [3.807, 9.539, 13.013], [2.197, 5.363, 10.429], [0.31, 6.17, 13.679], [6.562, 4.777, 5.781], [5.216, 0.374, 11.207], [8.512, 10.279, 13.045], [8.475, 10.209, 9.164], [9.449, 0.382, 8.04], [4.343, 6.039, 6.106], [8.344, 2.953, 5.303], [6.247, 1.471, 10.61], [5.473, 2.63, 9.772], [4.52, 5.971, 11.278], [0.892, 5.282, 6.976], [4.426, 1.811, 6.064], [4.299, 2.592, 7.487], [5.72, 2.302, 5.216], [7.364, 1.791, 23.419], [0.639, 2.476, 19.766], [2.112, 0.648, 23.839], [0.344, 8.466, 19.484], [3.864, 1.798, 23.419], [5.486, 9.5, 20.258], [0.47, 2.932, 16.285], [2.109, 5.902, 23.847], [0.361, 3.051, 21.84], [9.112, 8.341, 23.788], [0.58, 6.43, 18.933], [8.429, 6.297, 14.688], [3.785, 10.401, 19.68], [5.616, 0.648, 23.842], [2.021, 9.44, 20.149], [8.976, 7.358, 19.908], [2.071, 4.133, 20.107], [7.408, 3.125, 19.434], [6.793, 8.313, 17.675], [0.359, 5.577, 22.032], [3.859, 7.052, 23.416], [0.422, 9.978, 16.244], [9.112, 9.709, 22.31], [9.573, 4.695, 13.945], [7.139, 8.383, 19.671], [5.702, 3.929, 20.232], [2.039, 5.136, 18.086], [9.1, 1.898, 19.853], [9.109, 5.9, 23.849], [0.361, 1.794, 23.42], [5.613, 9.712, 22.314], [3.86, 4.299, 18.129], [5.611, 5.904, 23.846], [2.441, 1.562, 19.762], [1.855, 10.004, 14.848], [5.144, 2.375, 16.363], [7.364, 0.326, 22.021], [5.611, 3.09, 23.794], [9.112, 3.086, 23.802], [2.111, 9.715, 22.31], [2.108, 8.343, 23.782], [0.361, 8.303, 21.829], [7.362, 7.048, 23.419], [0.361, 0.33, 22.024], [9.111, 4.458, 22.327], [7.371, 3.049, 21.84], [5.608, 8.344, 23.788], [9.114, 3.712, 15.712], [3.862, 8.304, 21.83], [1.515, 8.772, 17.577], [3.944, 3.11, 19.693], [3.365, 6.779, 17.816], [4.966, 1.467, 19.081], [7.059, 3.333, 15.986], [9.932, 1.069, 15.362], [7.366, 8.298, 21.832], [3.86, 5.576, 22.033], [6.94, 4.319, 17.881], [3.865, 0.33, 22.026], [5.612, 4.464, 22.324], [2.113, 3.089, 23.794], [7.401, 10.426, 18.907], [7.542, 1.998, 17.593], [5.87, 4.96, 15.537], [0.36, 7.05, 23.416], [8.908, 4.517, 19.954], [8.275, 7.868, 16.171], [9.11, 0.643, 23.84], [9.447, 9.786, 20.235], [7.363, 5.576, 22.032], [2.109, 4.462, 22.323], [3.863, 3.051, 21.837], [9.172, 3.853, 12.172], [6.355, 7.377, 15.492], [3.13, 8.328, 17.104], [9.924, 8.634, 15.345], [9.106, 0.369, 18.809], [4.081, 9.611, 17.856], [1.52, 4.661, 16.3], [6.126, 6.688, 19.521], [8.666, 6.268, 17.418], [9.33, 5.922, 18.969], [7.195, 1.728, 14.771], [0.399, 3.684, 18.228], [6.442, 6.844, 12.724], [6.138, 0.279, 17.12], [2.196, 1.831, 16.454], [4.33, 0.202, 15.297], [7.667, 9.882, 15.76], [3.59, 8.208, 15.421], [5.7, 6.129, 17.589], [8.411, 0.522, 14.615], [0.094, 1.071, 18.014], [6.686, 6.073, 14.313], [3.689, 1.864, 15.554], [2.231, 7.145, 12.287]]}, "structure_after_r2SCAN": {"cell_angstrom": [10.5, 10.5, 29.0], "elements": "O O O O O Si Si O Si Si Si Si O O O O O O Si O O O Si O Si Si O Si Si O O O O O O Si O O O O Si O O O O Si Si Si O O O Si Si Si O O O O O O O Si O O O Si O O Si Si O O Hf Hf O Hf Hf O Hf O O O O O Hf O O O O Hf O O Hf Hf Hf Hf Hf O Hf O O Hf Hf O O O O O O O O Hf O O Hf O Hf O O O O O Hf O O Hf O O O O O Hf O O O O Hf O Hf O O O Hf O O O Ge O Ge O O O O Ge O O O Ce O O O O Ce Ge O Ge Ge O", "tags": "111000101010110100111100010011000101110011101011010100111101110001110000212121122211121111122121111122212111222222222221211111122122211121121222111111111111111111111111", "positions_angstrom": [[7.301, 0.718, 9.628], [1.366, 7.861, 9.699], [0.052, 8.645, 12.518], [3.056, 2.138, 5.273], [9.836, 2.84, 7.566], [6.588, 8.017, 8.522], [0.6, 7.146, 12.441], [6.633, 6.939, 7.318], [2.872, 8.267, 9.318], [5.746, 5.693, 6.83], [7.566, 3.795, 12.042], [9.728, 3.36, 6.011], [9.233, 9.715, 10.498], [0.799, 3.389, 14.118], [7.892, 8.933, 8.368], [2.587, 0.369, 11.006], [4.562, 0.267, 6.44], [6.863, 2.815, 7.506], [6.088, 6.278, 11.202], [1.811, 2.741, 11.762], [7.031, 2.296, 11.756], [6.468, 7.3, 9.989], [1.737, 2.535, 6.106], [1.404, 1.349, 7.183], [3.181, 6.99, 6.686], [0.95, 6.281, 9.895], [0.522, 5.616, 8.515], [4.098, 9.515, 7.307], [9.748, 9.935, 12.013], [9.59, 9.194, 17.802], [2.936, 9.624, 8.458], [5.341, 8.984, 8.196], [10.031, 4.957, 6.136], [0.221, 0.716, 12.061], [1.696, 6.51, 6.285], [1.322, 1.372, 11.084], [3.832, 8.61, 10.582], [7.255, 4.3, 13.604], [3.284, 7.019, 8.32], [5.412, 4.876, 8.192], [3.873, 9.997, 11.437], [0.638, 1.659, 9.652], [6.901, 4.872, 11.024], [1.871, 3.975, 6.875], [3.313, 2.398, 13.912], [6.883, 3.196, 5.911], [3.008, 5.806, 11.759], [2.17, 3.326, 13.218], [3.531, 8.483, 6.184], [2.908, 4.734, 12.957], [0.426, 2.668, 5.151], [3.365, 9.562, 14.51], [5.512, 3.273, 8.306], [0.095, 1.511, 8.138], [10.4, 6.423, 11.119], [3.825, 9.535, 12.986], [2.179, 5.367, 10.436], [0.317, 6.181, 13.672], [6.562, 4.777, 5.781], [5.217, 0.375, 11.194], [8.503, 10.271, 13.007], [8.478, 10.208, 9.156], [9.449, 0.382, 8.04], [4.343, 6.039, 6.106], [8.344, 2.953, 5.303], [6.25, 1.468, 10.597], [5.471, 2.628, 9.771], [4.511, 5.967, 11.248], [0.892, 5.282, 6.976], [4.426, 1.811, 6.064], [4.299, 2.592, 7.487], [5.72, 2.302, 5.216], [7.374, 1.722, 23.356], [0.643, 2.421, 19.704], [2.121, 0.579, 23.775], [0.35, 8.411, 19.419], [3.873, 1.729, 23.356], [5.504, 9.467, 20.193], [0.475, 2.934, 16.217], [2.118, 5.833, 23.783], [0.37, 2.982, 21.777], [9.121, 8.272, 23.725], [0.604, 6.383, 18.9], [8.427, 6.302, 14.626], [3.78, 10.331, 19.627], [5.625, 0.579, 23.779], [2.03, 9.368, 20.083], [8.979, 7.313, 19.834], [2.079, 4.067, 20.045], [7.417, 3.099, 19.357], [6.815, 8.273, 17.629], [0.368, 5.508, 21.969], [3.868, 6.983, 23.353], [0.419, 9.973, 16.192], [9.121, 9.64, 22.246], [9.574, 4.709, 13.898], [7.146, 8.355, 19.611], [5.704, 3.854, 20.159], [2.056, 5.089, 18.038], [9.094, 1.858, 19.774], [9.118, 5.831, 23.786], [0.37, 1.725, 23.356], [5.622, 9.644, 22.25], [3.864, 4.239, 18.074], [5.62, 5.835, 23.782], [2.435, 1.497, 19.714], [1.859, 9.988, 14.809], [5.139, 2.364, 16.305], [7.373, 0.257, 21.958], [5.62, 3.021, 23.73], [9.122, 3.017, 23.738], [2.12, 9.646, 22.247], [2.117, 8.274, 23.719], [0.37, 8.234, 21.766], [7.371, 6.98, 23.355], [0.37, 0.261, 21.96], [9.12, 4.39, 22.264], [7.38, 2.98, 21.777], [5.617, 8.275, 23.725], [9.116, 3.708, 15.655], [3.871, 8.235, 21.767], [1.504, 8.727, 17.504], [3.945, 3.038, 19.627], [3.37, 6.732, 17.754], [4.939, 1.394, 18.976], [7.059, 3.336, 15.915], [9.912, 1.057, 15.322], [7.375, 8.229, 21.769], [3.87, 5.507, 21.97], [6.984, 4.326, 17.821], [3.874, 0.261, 21.963], [5.621, 4.395, 22.261], [2.122, 3.02, 23.73], [7.404, 10.415, 18.843], [7.508, 1.982, 17.512], [5.858, 4.963, 15.49], [0.369, 6.982, 23.352], [8.921, 4.476, 19.889], [8.299, 7.859, 16.128], [9.119, 0.574, 23.776], [9.46, 9.733, 20.176], [7.372, 5.507, 21.969], [2.118, 4.393, 22.259], [3.872, 2.982, 21.774], [9.174, 3.884, 12.122], [6.362, 7.377, 15.456], [3.117, 8.282, 17.042], [9.906, 8.66, 15.264], [9.118, 0.315, 18.76], [4.101, 9.527, 17.816], [1.558, 4.631, 16.246], [6.116, 6.666, 19.468], [8.749, 6.249, 17.333], [9.354, 5.879, 18.904], [7.189, 1.723, 14.716], [0.414, 3.64, 18.168], [6.422, 6.845, 12.694], [6.121, 0.272, 17.063], [2.178, 1.79, 16.398], [4.318, 0.18, 15.281], [7.648, 9.872, 15.715], [3.586, 8.174, 15.363], [5.692, 6.113, 17.529], [8.397, 0.509, 14.573], [0.118, 1.001, 17.98], [6.68, 6.08, 14.269], [3.677, 1.844, 15.511], [2.238, 7.149, 12.286]]}, "run_times": ["melt and quench of 2 cells with the learned potential PET-MAD, 64 runs (168 atoms): 2,099 to 6,248 s each on 4 vCPUs (AMD EPYC, Intel Xeon).", "r²SCAN relaxation, 127 runs (168 atoms): 336 to 10,335 s each on 16 vCPUs (AMD EPYC, Intel Xeon).", "HSE06 single point, 4 runs (168 atoms): 605 to 1,280 s each on 16 vCPUs (AMD EPYC, Intel Xeon)."]}